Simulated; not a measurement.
{"fragment": "O", "formula": "O", "covered_by": "O*, 12 in the cell, or 11.9 a nm²", "face": "Rh(111)", "about": "Part of a network of reactions for the thermal atomic layer deposition of Rh on itself. The slab was cut from the crystal at rev-vdW-DF2's lattice (a = 3.811 Å), and is 6.6 Å thick, with its lowest 50% of atoms held. In rev-vdW-DF2's tests of this slab with Cl, CO and an adatom, a finer k-mesh than the energies' moved an energy of adsorption by up to 0.01 eV (0.6%), a wider cell (where the site was the same) by 0.04 eV (2.1%), and more held layers by 0.06 eV (3.0%), where the percentages are of those energies' mean size. The clean slab has no moment in rev-vdW-DF2, but r²SCAN+rVV10 has a magnetic state that is 3 meV an atom lower, which isn't used.", "method": "Plane-wave PAW DFT in our DFT code. rev-vdW-DF2 made the structures and vibrations, from starts that learned potentials proposed, and r²SCAN+rVV10, optB88-vdW and RPBE are single points on those structures. optB88-vdW is close kin to rev-vdW-DF2, so their agreement shows little. RPBE has no dispersion, so it binds large fragments too weakly, to the slab and to each other. A star marks what is adsorbed. Energies are electronic, with no zero-point energy unless they say so. PET-MAD ran with D3 dispersion. The slab is Rh64, with its lowest 32 atoms held, in a cell of 1.01 nm² by 20 Å, with a dipole correction. Its k-mesh is 2×2 shifted for structures and 3×3 shifted for energies, which are extrapolated from a Gaussian smearing of 0.2 eV. Each energy had a search for lower electronic states. rev-vdW-DF2's also tested for a magnet, and the other methods have spin only where it found one. In a bond or a structure the slab's atoms are marked (s) and the layer's (l), and z is from the slab's highest atom under the layer alone. Atoms count as bonded within 1.22 times the sum of their covalent radii plus 0.1 Å, and hollows of different stacking aren't told apart. Wavenumbers are with the slab held still, so by the reduced mass the stretch of a bond to one of its atoms is too low, by up to about half where that atom is much the lighter. The layer is held still too, so the stretch of a heavy atom's bond to one of its light atoms can be several times too low. The layer's copies are spectators, and whatever the equation names is added to them. Every structure has that same count, which stay whole on the slab but are arranged anew, and its energy is taken against the layer alone, as its own search arranged it, which needn't be the lowest way. What is added can squeeze the spectators into the rest of a small cell, which can cost more than on a wide face at this coverage. Only a metal atom that is added, bare or in a complex, may bond to spectators, and not if one of its ligands is their like. Any other bond to one counts as another species, and so as another step. Whether such a layer would form, or last at a process's temperature, isn't tested here.", "the_layer_alone_in_rev-vdW-DF2": {"copies_by_their_bonds": {"O to 3 Rh": 12}}, "known_errors": ["Against 9 binding energies of H, O and small molecules on Ru, Rh and Ir, derived from measurements, the mean absolute error was 0.33 eV (29% of the mean size) in rev-vdW-DF2, 0.49 (43%) in r²SCAN+rVV10, 0.33 (29%) in optB88-vdW and 0.29 (25%) in RPBE. In rev-vdW-DF2, all of them were too strong. RPBE's error is mostly that of NH₃ and two alkanes, which it binds too weakly or not at all. In rev-vdW-DF2, 7 differences between them of over 0.2 eV (0.61 on average) were 25% off, and 100% had the right sign. So rev-vdW-DF2 missed our pass mark (0.2 eV and 25%, with differences under 50% off and 85% right in sign). Trends between faces are barely tested. No measured case had a halogen, a precursor or a large ligand, or was on Mo or a compound.", "That check is of clean faces. Among spectators only two values were checked, water's binding among O on Ru and CO's barrier to burning among O on Rh (with 0.44 of a layer, against the measured 0.5), and the mean absolute error was 0.18 eV (20% of the mean size) in rev-vdW-DF2, 0.33 (37%) in r²SCAN+rVV10, 0.18 (21%) in optB88-vdW and 0.27 (30%) in RPBE. These are too few for a pass.", "A lower arrangement may exist. A fragment that is no step's reactant has seldom had such a start.", "Of 161 random states and tops on covered faces, a search twice as long from another seed found one lower by over 0.1 eV for 29 (18%), by 1.12 eV at most, and only a higher one for 25. It found one for 1 of the 2 that had none.", "In 14 random cases with no spin in the narrower cells, VASP's r²SCAN+rVV10 gave the saddles' heights over their two ends within 0.008 eV of this program's on average (1.0% of their mean size), and 0.04 eV at worst."], "search": "The learned potential PET-MAD relaxed 56 starts, and then 32 changes to the lowest. Another learned potential relaxed the lowest again. DFT relaxed 4 of the proposed structures.", "reaction": "H2O(g) → O* + H2(g)", "its_energy_eV": {"covered": {"rev-vdW-DF2": 1.53, "r²SCAN+rVV10": 1.37, "optB88-vdW": 1.49, "RPBE": 1.95, "range": "0.58 eV, 37% of their mean size (0.16 eV without RPBE)", "signs": "agree"}, "clean": {"rev-vdW-DF2": 0.21, "r²SCAN+rVV10": 0.17, "optB88-vdW": 0.16, "RPBE": 0.61}}, "rise_from_the_clean_face_eV": {"rev-vdW-DF2": 1.32, "r²SCAN+rVV10": 1.21, "optB88-vdW": 1.33, "RPBE": 1.34, "range": "0.13 eV, 10% of their mean size (0.12 eV without RPBE)", "signs": "agree"}, "in_rev-vdW-DF2": {"bonded": "O to 3 Rh", "bonded_on_the_clean_face": "O to 3 Rh", "bonds_to_the_slab_Å": {"O1–Rh(s)": [1.99, 2.0, 2.01]}, "bader_charge_e": -0.66, "work_function_eV": {"the_layer_alone": 6.73, "with_it": 6.71}, "wavenumbers_cm-1": "347 365 536", "to_the_nearest_spectators_Å": ["O1–O(l) 2.96", "O1–O(l) 2.97", "O1–O(l) 2.99"], "structure_Å": "O1 0.00 0.00 1.22; Rh(s) -1.25 -0.78 -0.12; Rh(s) 1.30 -0.73 -0.12; Rh(s) 0.01 1.48 -0.12; O(l) -2.50 -1.59 1.15; O(l) 2.58 -1.47 1.16; O(l) 0.03 2.99 1.13"}, "run_times": ["a search for a fragment's layers with the learned potential PET-MAD (84 atoms): 712 s on 16 vCPUs (AMD EPYC).", "anneals by molecular dynamics, and relaxations with a learned potential, and not DFT (76 atoms): 110 s on one shared H100.", "relaxations with a learned potential, and not DFT, 2 runs (76 to 77 atoms): 1 s each on one shared H100.", "rev-vdW-DF2 relaxation of a slab in our DFT code, 8 runs (76 to 77 atoms): 27 to 49 s each on 16 vCPUs (AMD EPYC).", "rev-vdW-DF2 single point on a slab in our DFT code, with a search for lower electronic states, 4 runs (76 to 77 atoms): 17 to 227 s each on 16 vCPUs (AMD EPYC).", "a search for a fragment's poses with the learned potential PET-MAD (65 atoms): 32 s on 16 vCPUs (AMD EPYC).", "a search for a fragment's poses among spectators with the learned potential PET-MAD (77 atoms): 92 s on 16 vCPUs (AMD EPYC).", "r²SCAN+rVV10 single point on a slab in our DFT code, with a search for lower electronic states, 2 runs (76 to 77 atoms): 105 to 109 s each on 16 vCPUs (AMD EPYC).", "optB88-vdW single point on a slab in our DFT code, with a search for lower electronic states, 2 runs (76 to 77 atoms): 33 to 37 s each on 16 vCPUs (AMD EPYC).", "RPBE single point on a slab in our DFT code, with a search for lower electronic states, 2 runs (76 to 77 atoms): 28 to 41 s each on 16 vCPUs (AMD EPYC).", "rev-vdW-DF2 force constants of an adsorbate by finite differences in our DFT code (77 atoms): 62 s on 16 vCPUs (AMD EPYC)."]}